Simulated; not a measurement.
{"formula": "Na2TlGdI6", "space_group": "C2", "property": "orbital make-up of the electronic states", "method": {"name": "r²SCAN+rVV10, with Löwdin's projections of the states", "program": "our DFT code", "known_error": "In our tests on 61 crystals, our DFT code and VASP agreed within 0.05 eV on a centre and 1 point on a share nine times in ten, but another choice of orbitals often changes a share by 10 to 60% of itself, and typically moves a centre by 0.1 eV, or by 0.3 for an early metal's d and 0.7 for a metal's p."}, "notes": ["Our DFT code projects the states on free atoms' orbitals, made orthogonal by Löwdin's method, and our own script averages over energy, so counts and shares are approximate.", "A shell's centre is the mean energy of the middle 80% of its filled states, over all its element's atoms, and its marks are the means around their 10% and 90% points. Its count includes its share of the bonds, so a formally empty shell has one too.", "r²SCAN puts Gd's filled 4f states about 3 eV too high, and its empty ones too low.", "Energies are from the valence-band top, and states are counted down to −12 eV, or −17 for Tl 6s, Tl 6p, Gd 5d and I 5p. A shell may have gaps between its marks, so its centre is a mean and needn't be a level. Weight in a distant band can pull a mark far out, and the centre too.", "The shares of the highest filled and the lowest empty state are means over any states that are degenerate with them. Those within 0.3 eV can differ, since a flatter band nearby can outweigh that state.", "The rest of the states lies in shells that aren't named, such as most elements' outer s, or in no orbital, as between the atoms. Most metals' empty p shells aren't projected on, so their neighbours' counts and shares take in part of that weight.", "The d shell of Gd is wide enough to take in part of the neighbours' states, so its weight in the filled states can be too high.", "These states are calculated without spin–orbit coupling, which would split Gd 4f, I 5p and Tl 6p.", "The remaining notes are on the crystal's structure and ground state.", "Without spin–orbit coupling, the gap in r²SCAN+rVV10 of a halide of Tl or Pb is typically about 10% too narrow.", "With spin–orbit coupling a gap in r²SCAN+rVV10 is usually too narrow, so it needn't be nearer the real one than the gap without.", "r²SCAN+rVV10 can choose the wrong magnetic order, or give one to a crystal that really has none."], "caution": "The crystal's structure or ground state is in some doubt; see the notes after the results.", "values": {"filled_shells": {"Tl 6s": {"electrons_per_atom": 2.0, "centre_eV": -3.66, "lower_mark_eV": -4.6, "upper_mark_eV": -0.2}, "Tl 6p": {"electrons_per_atom": 0.9, "centre_eV": null, "lower_mark_eV": null, "upper_mark_eV": -1.0}, "Gd 5d": {"electrons_per_atom": 1.8, "centre_eV": null, "lower_mark_eV": null, "upper_mark_eV": -1.1}, "Gd 4f": {"electrons_per_atom": 7.1, "centre_eV": -4.64, "lower_mark_eV": -4.7, "upper_mark_eV": -4.6}, "I 5p": {"electrons_per_atom": 5.4, "centre_eV": -1.33, "lower_mark_eV": -2.4, "upper_mark_eV": -0.5}}, "shares_within_0.3_eV_of_the_valence_band_top_percent": {"I 5p": 75, "Tl 6s": 20, "Gd 5d": 2, "Gd 4f": 1, "the rest": 2}, "shares_within_0.3_eV_of_the_conduction_band_bottom_percent": {"Gd 4f": 98, "I 5p": 1, "the rest": 1}, "shares_of_the_highest_filled_state_percent": {"I 5p": 77, "Tl 6s": 20, "Gd 5d": 2, "the rest": 1}, "shares_of_the_lowest_empty_state_percent": {"Gd 4f": 99, "the rest": 1}, "other_spins_edge_below_the_valence_band_top_eV": 0.03, "other_spins_edge_above_the_conduction_band_bottom_eV": 0.82, "top_and_bottom_have_opposite_spins": true}, "structure": {"cell": {"a": 7.771, "b": 13.581, "c": 8.348, "beta": 109.13}, "sites": [["Na", "2a", 0, 0, 0], ["Na", "2a", 0, 0.3379, 0], ["Tl", "2b", 0, 0.8397, 0.5], ["Gd", "2a", 0, 0.6711, 0], ["I", "4c", 0.2447, 0.829, 0.2256], ["I", "4c", 0.2373, 0.5122, 0.2253], ["I", "4c", 0.2444, 0.6672, 0.776]], "relaxed_in": "r²SCAN+rVV10", "starting_structure": "a calculated one, made by putting other elements into a structure from the Materials Project or the Crystallography Open Database and relaxing it with the learned potential PET-OMat"}, "ground_state": {"method": "r²SCAN+rVV10", "program": "our DFT code", "energy_above_hull_meV_per_atom": 19, "magnetic_order": "ferromagnetic", "kind_of_order_is_decided_in_this_method": false}, "notes_on_the_results": {"notes": ["Part of Tl 6p lies far down, among the s bands, which pull its lower mark down to −11.5 eV, and can pull its centre too, which comes out at −3.55 eV, so neither is given as a value.", "Part of Gd 5d lies far down, among the s bands, which pull its lower mark down to −10.3 eV, and can pull its centre too, which comes out at −2.51 eV, so neither is given as a value.", "The remaining notes are on the crystal's structure and ground state.", "The magnetic order is undecided, since the lowest states are too close to rank with confidence. The spins lie 7.8 Å or more apart and hardly couple, so they would be paramagnetic at all but the lowest temperatures."]}, "run_times": {"this_property": ["Our DFT code, r²SCAN+rVV10 single point with density of states (10 atoms, 4×4×4 k-mesh, 567-point k-mesh for the density of states, spin-polarised): 5.4 min on 16 vCPUs (Intel Xeon)."]}}